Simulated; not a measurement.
{"formula": "Y3Ir2", "space_group": "R-3c", "property": "plasma frequency and Fermi velocity", "method": {"name": "r²SCAN", "program": "The DFT code and BoltzTraP2 26.3.1", "known_error": "In our tests on 28 metals, its plasma frequencies missed the measured ones by 13% in the median and were mostly too high, most of all in the magnets Fe and FeSn, at 1.7 and 2.6 times the measured."}, "notes": ["BoltzTraP2 interpolated the bands from 264 irreducible k-points. The sums over the Fermi surface are at 300 K, without spin–orbit coupling. The plasma frequency is Drude's, unscreened. All electrons are taken to have one mean free path λ, which isn't calculated. Correlations that make electrons heavier are left out."], "caution": "The crystal's structure or ground state is in some doubt; see the notes after the results.", "structure": {"cell": {"a": 6.905, "c": 18.78}, "sites": [["Y", "18e", 0.3464, 0, 0.25], ["Ir", "12c", 0, 0, 0.172]], "relaxed_in": "r²SCAN", "starting_structure": "a guess, made by putting other elements into a known structure and scaling its cell"}, "values": {"plasma_frequency_eV": 2.87, "rms_fermi_velocity_1e5_m_per_s": 4.06, "resistivity_times_mean_free_path_1e-16_ohm_m2": 25.5, "lowest_plasma_frequency_eV": 2.83, "highest_plasma_frequency_eV": 2.97, "resistivity_times_mean_free_path_along_best_axis_1e-16_ohm_m2": 24.2, "resistivity_times_mean_free_path_along_worst_axis_1e-16_ohm_m2": 26.2}, "ground_state": {"method": "r²SCAN", "program": "dft", "energy_above_hull_meV_per_atom": 113, "magnetic_order": "none"}, "notes_on_the_results": {"notes": ["The plasma frequency is 2.83 eV in the ab plane and 2.97 along c, with a root mean square of 2.87. On their own k-mesh, these sums have 0.50 states per eV and atom at the Fermi level.", "The resistivity times λ is 26.2 × 10⁻¹⁶ Ω m² in the ab plane and 24.2 along c, with a harmonic mean of 25.5.", "The remaining notes are on the crystal's structure and ground state.", "Another structure of this formula, one built by analogy with a form of La₃Ir₂, in space group R-3, lies 93 meV per atom below the crystal.", "Another structure of this formula, one from the Materials Project in space group I4/mcm, lies 91 meV per atom below the crystal."]}, "run_times": {"this_property": ["r²SCAN single point with band energies (10 atoms, 6×6×6 k-mesh, bands at 44 k-points): 35 s on 4 vCPUs (Intel Xeon).", "r²SCAN single point with band energies, 4 runs (10 atoms, 6×6×6 k-mesh): from 15 s (bands at 264 k-points) to 44 s (bands at 320 k-points) on 16 vCPUs (Intel Xeon), summing to 99 s.", "BoltzTraP2, band interpolation and Boltzmann transport, 3 runs (10 atoms, 6 bands): from 3 s (44 irreducible k-points) to 4 s (264 irreducible k-points) on 4 vCPUs (AMD EPYC), summing to 10 s.", "Together these used 29 vCPU-minutes."]}}